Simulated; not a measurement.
{"formula": "Yb2O3", "space_group": "Ia-3", "property": "orbital make-up of the electronic states", "method": {"name": "r²SCAN, with Löwdin's projections of the states", "program": "our DFT code", "known_error": "In our tests on 61 crystals, our DFT code and VASP agreed within 0.05 eV on a centre and 1 point on a share nine times in ten, but another choice of orbitals often changes a share by 10 to 60% of itself, and typically moves a centre by 0.1 eV, or by 0.3 for an early metal's d and 0.7 for a metal's p."}, "notes": ["Our DFT code projects the states on free atoms' orbitals, made orthogonal by Löwdin's method, and our own script averages over energy, so counts and shares are approximate.", "A shell's centre is the mean energy of the middle 80% of its filled states, over all its element's atoms, and its marks are the means around their 10% and 90% points. Its count includes its share of the bonds, so a formally empty shell has one too.", "What a shell has below the lowest energy that is counted, as in the 2s bands of N, O and F, is left out, so its count can be short.", "Energies are from the valence-band top, and states are counted down to −12 eV. A shell may have gaps between its marks, so its centre is a mean and needn't be a level. Weight in a distant band can pull a mark far out, and the centre too.", "The shares of the highest filled and the lowest empty state are means over any states that are degenerate with them. Those within 0.3 eV can differ, since a flatter band nearby can outweigh that state.", "The rest of the states lies in shells that aren't named, such as most elements' outer s, or in no orbital, as between the atoms. Most metals' empty p shells aren't projected on, so their neighbours' counts and shares take in part of that weight.", "The d shell of Yb is wide enough to take in part of the neighbours' states, so its weight in the filled states can be too high.", "These states are calculated without spin–orbit coupling, which would split Yb 4f.", "The remaining notes are on the crystal's structure and ground state.", "r²SCAN binds trivalent Yb too weakly, by about 0.6 eV for each Yb atom beyond its usual error, and divalent YbCl₂ by 0.4, in our tests against measurement. It also puts Yb's filled 4f levels too high, which narrows the gap of a compound of divalent Yb or closes it.", "Beside the open 4f shell of trivalent Ce, Eu or Yb, the gap in r²SCAN usually opens at the 4f levels, and was 4 to 8 times too narrow in our tests on five oxides.", "With spin–orbit coupling a gap in r²SCAN is usually too narrow, so it needn't be nearer the real one than the gap without.", "r²SCAN can choose the wrong magnetic order, or give one to a crystal that really has none."], "caution": "The crystal's structure or ground state is in some doubt; see the notes after the results.", "structure": {"cell": {"a": 10.407}, "sites": [["Yb", "8a", 0, 0, 0], ["Yb", "24d", 0.2825, 0, 0.25], ["O", "48e", 0.098, 0.1402, 0.6307]], "relaxed_in": "r²SCAN", "starting_structure": "a measured one from the Crystallography Open Database"}, "values": {"filled_shells": {"Yb 5d": {"electrons_per_atom": 1.2, "centre_eV": -3.09, "lower_mark_eV": -4.1, "upper_mark_eV": -1.6}, "Yb 4f": {"electrons_per_atom": 13.1, "centre_eV": -1.4, "lower_mark_eV": -2.6, "upper_mark_eV": -0.4}, "O 2p": {"electrons_per_atom": 4.9, "centre_eV": -2.54, "lower_mark_eV": -3.8, "upper_mark_eV": -1.0}}, "shares_within_0.3_eV_of_the_valence_band_top_percent": {"Yb 4f": 77, "O 2p": 20, "Yb 5d": 1, "the rest": 1}, "shares_within_0.3_eV_of_the_conduction_band_bottom_percent": {"Yb 4f": 90, "O 2p": 7, "Yb 5d": 1, "the rest": 1}, "shares_of_the_highest_filled_state_percent": {"Yb 4f": 64, "O 2p": 35, "the rest": 1}, "shares_of_the_lowest_empty_state_percent": {"Yb 4f": 97, "Yb 5d": 1, "the rest": 1}, "other_spins_edge_below_the_valence_band_top_eV": 0.14, "other_spins_edge_above_the_conduction_band_bottom_eV": 0.18, "top_and_bottom_have_opposite_spins": false}, "ground_state": {"method": "r²SCAN", "program": "our DFT code", "energy_above_hull_meV_per_atom": 0, "magnetic_order": "ferrimagnetic", "kind_of_order_is_decided_in_this_method": false}, "notes_on_the_results": {"notes": ["The remaining notes are on the crystal's structure and ground state.", "Only estimates put some other structures of this formula higher, so one may still be lower. They rest partly on a stored DFT result in our DFT code's r²SCAN+rVV10, shifted by a fit to the scale of our DFT code's r²SCAN, and partly on a structure that a learned potential relaxed, and DFT didn't.", "The magnetic order is undecided, since the lowest states are too close to rank with confidence.", "The gap depends on the order: in r²SCAN and on the same k-points, another state, with opposed spins and no net moment, has a gap that is 0.11 eV wider.", "The ground state's band edges weren't searched for again with spin–orbit coupling, so its gap with that may be too wide."]}, "run_times": {"this_property": ["Our DFT code, r²SCAN single point with density of states (40 atoms, 4×4×4 k-mesh, 8×8×8 k-mesh for the density of states, spin-polarised): 4.6 min on 16 vCPUs (Intel Xeon)."]}}